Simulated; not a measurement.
{"film": "Ir", "face": "Ir(111)", "precursor": "Ir(acac)3", "co_reactants": ["NH3"], "abbreviations": {"Hacac": "acetylacetone (enol), C5H8O2", "acac": "acetylacetonate, C5H7O2"}, "about": "A calculated cycle of thermal atomic layer deposition (ALD), in growth on one face of the film itself, so it says nothing of nucleation on another material. Its values are calculated, and use a measurement only where they say so. The precursor and the process may never have been tried, and volatility wasn't calculated. * marks an adsorbed species, (g) a gas and (s) a solid. Formulas show which atoms are joined, and no multiple bonds.", "caveat": "In rev-vdW-DF2's tests of this slab with Cl, CO and an adatom, a finer k-mesh than the energies' moved an energy of adsorption by up to 0.02 eV (1.0%), a wider cell (where the site was the same) by 0.05 eV (2.3%), and more held layers by 0.06 eV (2.9%), where the percentages are of those energies' mean size.", "series": ["Thermal ALD on Ir(111) with NH3, in which the metal's precursor changes", "Thermal ALD on Ir(111) from Ir(acac)3, in which the co-reactant changes", "Thermal ALD from Ir(acac)3 and NH3, in which the film or its face changes"], "conditions": "Ir(acac)3 at 10 Pa for 2 s, then NH3 at 100 Pa for 10 s, each followed by 5 s in vacuum.", "method": {"slab": "The slab was cut from the crystal at rev-vdW-DF2's lattice (a = 3.859 Å), and is 11.1 Å thick, with its lowest 67% of atoms held.", "dft": "Plane-wave PAW DFT in our DFT code. Each adsorbed fragment and each step was calculated alone on a slab about 11 to 14 Å wide. Learned potentials proposed poses and paths, and rev-vdW-DF2 gave the structures and the adsorbates' harmonic vibrations. r²SCAN+rVV10, optB88-vdW and RPBE are single points on those. optB88-vdW is close kin to rev-vdW-DF2, so their agreement shows little. RPBE has no dispersion, and can leave a molecule unbound on those structures, which acts as a false barrier to its landing, so its kinetics means little for bulky precursors.", "network": "The steps were listed by rule: the loss of each ligand, the scissions of small fragments, chosen transfers of H and of ligands, and the ways to volatile products. A step outside that list may be faster. A metal complex or silane that any of our cycles doses is taken only in the pose in which it lands, even where a step makes it on the face. Some have a form that is lower by 0.2 to about 2 eV, so such a step can be far too slow. A larger ligand breaks down only by the one or two routes that a rough search with the learned potential PET-MAD found easiest, and takes H in one order. That choice matters: for one Ru precursor, adding other cycles' carbon fragments cut the growth 7 to 600 times, and the precursor's own deposition thousands of times.", "rates": "Harmonic transition-state theory, on the adsorbates' own modes less a saddle's lowest, with those under 50 cm⁻¹ raised to that, and ideal gases with their full entropy. There's no tunnelling, and equivalent paths count once. Diffusion and a molecule's landing in its adsorbed state are assumed to have no barrier. An atom joins or leaves a solid, with no barrier, as a bare adatom. On a flat face a lone one usually lies well above the solid, so the last ligand may leave more easily at a real step or island. A metal atom can also do so with one of the face's O, as at a kink, and in a further run with one halogen. Either can give etching, which may or may not be real. Where DFT's layers of a compound film's own elements, or of Al or Zn, gather into islands, atoms also pass straight between those and the solids, which can speed etching as well as growth, though a step's values are a lone adatom's. Other atoms first have to leave theirs.", "simulation": "Our own mean-field rate equations, with 15 sites a nm² and nothing fitted to measurements, ran from the clean face for up to 100 cycles. Residues can go on building up for thousands, so even a growth that isn't marked as still changing may later fall, or stop. By-products never return, one with a metal, Si or B but no C or H leaves no faster than its vapour pressure in that functional allows (where it isn't also a reactant, and the calculated solids and 100 Pa of O2 can make it up; RPBE's is often many powers of ten above the others', and can give false etching), and the face keeps its structure. In a cycle, residues stay on top and block the face, and a solid that their chemical potentials favour is only noted. The precursor was also run by itself, on the steps that all its cycles on this face share, and once more with its metal's carbides, nitrides, oxides and phosphides free to grow and one atomic layer of the film within reach. Any carbon of its own can also become graphite, with no barrier, in a third such run, and in no other. In those three its own O, and its N except on a nitride, are crowded as its other fragments are. No other solid has a surface of its own, so the model can miss the growth of an oxide that ends a real window. The cycles ended sooner only where they repeated exactly, or were very slow to integrate. Any others are marked as still changing if their deposit varied by over 5% plus 0.005 atoms a nm² in the last 30, unless they swing. A swing's mean can depend on the time steps. Bare foreign adatoms that are under 1e-20 a site name no solid, unless the face also holds islands of them, or bare carbon chains.", "crowding": "A fragment's binding weakens as in DFT's layers of it, or of one with the same two or more atoms other than H, and steeply beyond the densest, which a small cell can make too sharp for a large ligand. Any other, and NH3, is raised by the layer's spreading pressure times its van der Waals footprint, and if it's volatile by at most its binding. Any attraction in DFT's layers is left out, unless single atoms gather into islands. A gas with a calculated vapour pressure counts as volatile above 1e-4 Pa, a sharp switch that can itself start or stop the growth. Only this cycle's own layers lend their curves, so another cycle on this face may crowd the same fragment differently. A molecule that may lie on top of the layer takes almost no room, so one that evaporates slowly can pile up past a layer. A metal complex's saddle is raised as its reactants are, and any other by the mean of its two sides. There are no hydrogen bonds between unlike species, so NH3 and H2O are hindered too much. In 5678 of our rev-vdW-DF2 calculations of a fragment or a saddle in a layer of another, made after this rule was chosen, the mean rise was 0.52 eV, and 0.80 eV by this rule, whose mean error was 0.50 eV (77% of the rises' mean size). 40% of those layers were of O, CO, Cl or F, and 75% on pure metals. A full layer can jam, since a step's products need their whole size in it, which can give a false lack of growth. Growth can be very sensitive to those sizes: making one residue 7% smaller cut one cycle's a hundredfold, and giving fragments that differ only in H their own sizes, in place of one, moved some onsets by over 200 K, in several functionals alike. The model also assumes that H crowds only H, that bare metal atoms crowd only each other, that a co-reactant's own O, N, halogen, Si, B, Al or Zn species crowd only each other (but for O beside a halide or oxide precursor), and that all the rest crowd each other. In DFT's layers those groups do crowd each other. The assumption stands in for a real layer's defects and for reactions on top of it, so the groups' amounts can add up to more than a real face holds. One further run has a single group. Where a layer was calculated in two cells, and its lone fragment binds more strongly in the wider one than in the narrower, that gain is left out, as is any smaller repulsion."}, "checks_against_measurements": ["This model missed our pass mark against published processes (70% of each outcome right, and temperatures within 50 K, better than guessing their median and 75% in order). So did an earlier version, whose cases guided its changes. It ran at its own doses, on flat faces, and is fitted to no case, but wasn't built blind to any. Growth counted, self-limited or not, at any temperature that the paper tried, unless one foreign solid stayed favoured. The figures are rev-vdW-DF2's. Its new cases are too few for a pass. Of 6 processes that grew the metal, it grew it in 3, but all of those are just old cases with one more dose. In 6 that grew an oxide or a nitride, it grew no metal, but nothing else either. For 7 precursors, its temperatures of decomposition were a mean 219 K from the published ones (42% of the absolute temperature; +162 K with its sign), or 120 K (23%; +40 K) if their carbon can become graphite, against 85 K for guessing their median. Many of the published ones are only upper bounds, and one is disputed. On the old cases, which are no test of the changes, it grew the metal in 19 of the 24 that did (RPBE in 4, and rev-vdW-DF2 in 2 if every adsorbate crowds every other), and wrongly in 3 of the 11 that didn't. It was off by 78 K (16%; +58 K) in 18 lowest reported temperatures of growth, against 47 K for guessing, and by 267 K (50%; +255 K) in 8 of decomposition, or 126 K (24%; +37 K) with graphite, against 86 K. Temperatures outside 50 to 650 °C count as those ends, and without graphite 9 of the 15 precursors didn't decompose below 650 °C. Most of the processes that grew the metal burn the ligands of Ru, Rh or Ir, and none confirms the model's growth from a chloride, or of a silicide or an aluminide.", "Against the tabulated enthalpies of 26 whole reactions of 12 precursors (halides, carbonyls and RuO₄), for each molecule of precursor, the mean absolute error was 1.57 eV (47% of the mean size) in rev-vdW-DF2, 1.59 (47%) in r²SCAN+rVV10, 1.94 (57%) in optB88-vdW and 1.76 (52%) in RPBE. Every one was too far uphill in every method, so the methods' spread doesn't show this error. VASP repeated three of them in all but RPBE, and was a further 0.05 to 0.36 eV uphill (2% to 13% of the error). In rev-vdW-DF2, 93 differences between them of over 0.3 eV (5.1 on average) were 15% off, and 95% had the right sign. So rev-vdW-DF2 missed our pass mark (0.5 eV and 15%). For 3 that burn two precursors' ligands, the mean absolute error was 5.53 eV (8.9% of the mean size) in rev-vdW-DF2, 4.46 (7.1%) in r²SCAN+rVV10, 5.67 (9.1%) in optB88-vdW and 4.88 (7.8%) in RPBE. So rev-vdW-DF2 missed our pass mark (the same).", "Against 15 barriers of small molecules on Ru, Rh, Ir and NiAl, derived from measurements (three are those of functionals that match molecular beams, one of them RPBE), the mean absolute error was 0.41 eV (46% of the mean size) in rev-vdW-DF2, 0.50 (55%) in r²SCAN+rVV10, 0.35 (39%) in optB88-vdW and 0.16 (18%) in RPBE. On average rev-vdW-DF2 put the 7 from the gas 0.56 eV (77%) too low, the 5 splittings on the surface 0.29 eV (31%) too low and the 3 recombinations 0.28 eV (22%) too high. In rev-vdW-DF2, 29 differences between them of over 0.2 eV (0.87 on average) were 58% off, and 86% had the right sign. So rev-vdW-DF2 missed our pass mark (0.2 eV and 25%, with differences under 50% off and 85% right in sign). RPBE met it. Trends between faces are barely tested. No measured case had a halogen, a precursor or a large ligand, or was on Mo or a silicide.", "Against 9 binding energies of H, O and small molecules on Ru, Rh and Ir, derived from measurements, the mean absolute error was 0.33 eV (29% of the mean size) in rev-vdW-DF2, 0.49 (43%) in r²SCAN+rVV10, 0.33 (29%) in optB88-vdW and 0.29 (25%) in RPBE. In rev-vdW-DF2, all of them were too strong. RPBE's error is mostly that of NH₃ and two alkanes, which it binds too weakly or not at all. In rev-vdW-DF2, 7 differences between them of over 0.2 eV (0.61 on average) were 25% off, and 100% had the right sign. So rev-vdW-DF2 missed our pass mark (0.2 eV and 25%, with differences under 50% off and 85% right in sign). Trends between faces are barely tested. No measured case had a halogen, a precursor or a large ligand, or was on Mo or a compound."], "this_network": {"fragments": 63, "steps": {"with a saddle": 100, "with an estimated top": 3}, "layers": 17}, "how_steps_are_given": "Each functional's list is the reaction energy and the barrier (electronic, in eV), and log10 of the rate constant per second at 200, 300 and 400 °C. All are for the bare face, and count from reactants that lie apart, so crowding changes them. A rate is the constant times each reactant's coverage, and a landing's is for one site at its dose's pressure. The bonds and the prefactor are rev-vdW-DF2's, and the prefactor goes with the electronic barrier at 300 °C. The lists of fastest steps rank only scissions, chosen transfers and desorption, and not additions or most other reverse steps, which may be faster.", "cycle": {"simulation": "rev-vdW-DF2's at 375 °C", "outcome": "self-limited growth", "its last cycle's balance for each Ir atom, to two figures, without traces but with side reactions, which an endless supply of gas can make huge": "Ir(acac)3(g) + 25 NH3(g) → Ir(s) + 9 HCN(g) + 6 CO(g) + 44 H2(g) + 8.2 N2(g)", "route": "One closed route along that cycle's net flows, for one unit of Ir. Others run beside it, so its net reaction needn't be the balance.", "net": {"reaction": "Ir(acac)3(g) + 9 NH3(g) → Ir(s) + 9 HCN(g) + 6 CO(g) + 39/2 H2(g)", "electronic energy, and free energy at 200, 300 and 400 °C with each gas at 1 bar, in eV": {"rev-vdW-DF2": [28.12, 7.02, 3.63, 0.21], "r²SCAN+rVV10": [31.37, 10.26, 6.88, 3.46], "optB88-vdW": [26.98, 5.88, 2.49, -0.93], "RPBE": [24.9, 3.79, 0.41, -3.01]}, "agreement": "The functionals agree on the sign at 300 °C, where they differ by up to 6.47 eV, or 193% of its mean size.", "by_other_methods": {"about": "Enthalpy at 298 K, partly from measurement. The gases and the solid's free atoms are in each method, in Gaussians, with rev-vdW-DF2's vibrations. The atoms condense by their elements' measured enthalpies of sublimation (CRC Handbook, 2000), and a compound forms from its elements in rev-vdW-DF2. It has no spin–orbit coupling, whose lowering of a heavy atom would put deposition further downhill. No rate or simulation uses it. Against the tabulated enthalpies of 12 reductions of gaseous halides and oxides by H₂, the mean absolute error was 0.46 eV (20% of the mean size) in ωB97M-V, 0.55 (23%) in ωB97M(2) and 0.35 (15%) in CCSD(T). So ωB97M-V missed our pass mark (0.5 eV and 15%). On the 26 reactions by which the slabs' methods were checked, the mean absolute error was 0.72 eV (21% of the mean size) in ωB97M-V, 0.85 (25%) in ωB97M(2) and 0.32 (9.4%) in CCSD(T). On the 3 that burn ligands, the mean absolute error was 1.68 eV (2.7% of the mean size) in ωB97M-V, 1.68 (2.7%) in ωB97M(2) and 0.32 (2.1%) in CCSD(T) (on the 1 that gave a value). No scored case had Rh or Ir.", "enthalpy_at_25_°C_eV": {"ωB97M-V": 22.37, "ωB97M(2)": 21.92}}}, "doses": [{"dose": "Ir(acac)3", "sum": "Ir(acac)3(g) → Ir(s) + 6 CO(g) + 21/2 H2(g) + 9 C*", "steps": [{"step": "Ir(acac)3(g) → Ir(acac)3*", "rev-vdW-DF2": [-2.22, 0.0, 3.6, 3.5, 3.5], "r²SCAN+rVV10": [-3.06, 0.0, 3.6, 3.5, 3.5], "optB88-vdW": [-2.22, 0.0, 3.6, 3.5, 3.5], "RPBE": [1.53, 1.53, -22.2, -19.4, -17.3]}, {"step": "Ir(acac)3* → Ir(CH3C(O)CC(CH3)O)(acac)2* + H*", "rev-vdW-DF2": [-0.91, 0.5, 9.5, 10.2, 10.7], "r²SCAN+rVV10": [-1.14, 0.5, 9.6, 10.3, 10.8], "optB88-vdW": [-0.9, 0.57, 8.8, 9.6, 10.2], "RPBE": [0.07, 0.55, 9.0, 9.8, 10.4], "bonds_at_the_saddle": "C–H 1.54 Å", "log10_prefactor": 14.6}, {"step": "Ir(CH3C(O)CC(CH3)O)(acac)2* → Ir(acac)2* + CH3C(O)CC(CH3)O*", "rev-vdW-DF2": [-0.49, 0.66, 6.4, 7.6, 8.5], "r²SCAN+rVV10": [-0.49, 0.75, 5.4, 6.8, 7.8], "optB88-vdW": [-0.45, 0.67, 6.3, 7.6, 8.4], "RPBE": [-1.0, 0.49, 8.2, 9.1, 9.8], "bonds_at_the_saddle": "Ir–O 3.27 Å", "log10_prefactor": 13.4}, {"step": "Ir(acac)2* → Ir(CH3C(O)CC(CH3)O)(acac)* + H*", "rev-vdW-DF2": [-0.8, 0.57, 8.1, 8.8, 9.3], "r²SCAN+rVV10": [-0.83, 0.56, 8.3, 8.9, 9.4], "optB88-vdW": [-0.54, 0.87, 5.0, 6.2, 7.1], "RPBE": [-0.56, 1.08, 2.8, 4.4, 5.5], "bonds_at_the_saddle": "C–H 1.50 Å", "log10_prefactor": 13.9}, {"step": "Ir(CH3C(O)CC(CH3)O)(acac)* → Ir(acac)* + CH3C(O)CC(CH3)O*", "rev-vdW-DF2": [0.24, 0.96, 4.0, 5.8, 7.1], "r²SCAN+rVV10": [0.2, 0.96, 4.0, 5.8, 7.1], "optB88-vdW": [0.21, 0.89, 4.7, 6.5, 7.6], "RPBE": [-0.28, 0.7, 6.8, 8.2, 9.1], "bonds_at_the_saddle": "Ir–O 2.69 Å", "log10_prefactor": 14.3}, {"step": "Ir(acac)* → Ir(CH3C(O)CC(CH3)O)* + H*", "rev-vdW-DF2": [-0.18, 0.9, 5.1, 6.5, 7.6], "r²SCAN+rVV10": [-0.25, 0.91, 4.9, 6.4, 7.5], "optB88-vdW": [-0.1, 0.95, 4.4, 6.0, 7.2], "RPBE": [0.08, 1.09, 3.0, 4.9, 6.1], "bonds_at_the_saddle": "C–H 1.50 Å", "log10_prefactor": 14.4}, {"step": "Ir(CH3C(O)CC(CH3)O)* → Ir* + CH3C(O)CC(CH3)O*", "rev-vdW-DF2": [0.32, 0.93, 3.7, 5.5, 6.7], "r²SCAN+rVV10": [0.33, 0.97, 3.3, 5.1, 6.4], "optB88-vdW": [0.27, 0.83, 4.8, 6.3, 7.4], "RPBE": [0.18, 0.78, 5.3, 6.7, 7.8], "bonds_at_the_saddle": "Ir–O 2.68 Å", "log10_prefactor": 13.6}, {"step": "CH3C(O)CC(CH3)O* → CH3C(C)O* + CH3CO*", "times": "3", "rev-vdW-DF2": [-0.19, 0.73, 5.0, 6.3, 7.1], "r²SCAN+rVV10": [-0.17, 0.74, 4.9, 6.2, 7.1], "optB88-vdW": [-0.17, 0.83, 4.0, 5.4, 6.4], "RPBE": [-0.48, 0.88, 3.5, 5.0, 6.0], "bonds_at_the_saddle": "C–C 1.90 Å", "log10_prefactor": 12.7}, {"step": "CH3C(C)O* → CH3CO* + C*", "times": "3", "rev-vdW-DF2": [-0.16, 0.63, 5.1, 6.3, 7.0], "r²SCAN+rVV10": [-0.36, 0.52, 6.3, 7.2, 7.8], "optB88-vdW": [-0.11, 0.71, 4.3, 5.6, 6.5], "RPBE": [0.12, 0.95, 1.7, 3.4, 4.6], "bonds_at_the_saddle": "C–C 1.96 Å", "log10_prefactor": 11.8}, {"step": "CH3CO* → CH2CO* + H*", "times": "6", "rev-vdW-DF2": [0.23, 0.95, 3.2, 4.7, 5.8], "r²SCAN+rVV10": [0.11, 0.88, 3.9, 5.4, 6.4], "optB88-vdW": [0.33, 1.08, 1.8, 3.5, 4.8], "RPBE": [0.49, 1.19, 0.6, 2.6, 4.0], "bonds_at_the_saddle": "C–H 1.48 Å", "log10_prefactor": 13.1}, {"step": "CH2CO* → CHCO* + H*", "times": "6", "rev-vdW-DF2": [-0.23, 0.38, 10.8, 11.3, 11.7], "r²SCAN+rVV10": [-0.17, 0.45, 10.1, 10.7, 11.2], "optB88-vdW": [-0.22, 0.42, 10.3, 10.9, 11.4], "RPBE": [-0.35, 0.26, 12.1, 12.4, 12.6], "bonds_at_the_saddle": "C–H 1.43 Å", "log10_prefactor": 14.7}, {"step": "CHCO* → CO* + CH*", "times": "6", "rev-vdW-DF2": [-1.31, 0.41, 9.4, 10.1, 10.6], "r²SCAN+rVV10": [-1.49, 0.37, 9.9, 10.5, 10.9], "optB88-vdW": [-1.3, 0.44, 9.2, 9.9, 10.4], "RPBE": [-1.37, 0.39, 9.6, 10.3, 10.8], "bonds_at_the_saddle": "C–C 1.66 Å", "log10_prefactor": 13.7}, {"step": "CO* → CO(g)", "times": "6", "rev-vdW-DF2": [2.18, 2.18, -6.5, -2.7, 0.0], "r²SCAN+rVV10": [2.43, 2.43, -9.2, -4.8, -1.8], "optB88-vdW": [2.13, 2.13, -6.0, -2.3, 0.4], "RPBE": [1.8, 1.8, -2.5, 0.7, 2.9], "log10_prefactor": 16.5}, {"step": "CH* → C* + H*", "times": "6", "rev-vdW-DF2": [0.47, 1.1, 2.6, 4.5, 5.8], "r²SCAN+rVV10": [0.37, 1.05, 3.2, 4.9, 6.2], "optB88-vdW": [0.5, 1.17, 1.9, 3.9, 5.3], "RPBE": [0.54, 1.17, 1.9, 3.9, 5.3], "bonds_at_the_saddle": "C–H 1.53 Å", "log10_prefactor": 14.2}, {"step": "2 H* → H2*", "times": "21/2", "rev-vdW-DF2": [0.96, 1.01, 4.0, 6.0, 7.3], "r²SCAN+rVV10": [1.18, 1.19, 2.2, 4.4, 6.0], "optB88-vdW": [0.88, 0.95, 4.7, 6.5, 7.8], "RPBE": [0.77, 0.93, 4.9, 6.7, 7.9], "bonds_at_the_saddle": "H–H 0.76 Å", "log10_prefactor": 14.9}, {"step": "H2* → H2(g)", "times": "21/2", "rev-vdW-DF2": [0.05, 0.05, 11.1, 11.0, 11.0], "r²SCAN+rVV10": [0.06, 0.06, 11.0, 10.9, 10.9], "optB88-vdW": [0.06, 0.06, 11.0, 10.9, 10.9], "RPBE": [-0.02, 0.0, 11.8, 11.6, 11.5], "log10_prefactor": 11.4}, {"step": "Ir* → Ir(s)", "reaction_energy_eV": {"rev-vdW-DF2": -1.83, "r²SCAN+rVV10": -1.93, "optB88-vdW": -1.73, "RPBE": -1.72}}]}, {"dose": "NH3", "sum": "9 NH3(g) + 9 C* → 9 HCN(g) + 9 H2(g)", "steps": [{"step": "NH3(g) → NH3*", "times": "9", "rev-vdW-DF2": [-1.3, 0.0, 5.3, 5.2, 5.2], "r²SCAN+rVV10": [-1.48, 0.0, 5.3, 5.2, 5.2], "optB88-vdW": [-1.28, 0.0, 5.3, 5.2, 5.2], "RPBE": [-0.74, 0.0, 5.3, 5.2, 5.2]}, {"step": "NH3* → NH2* + H*", "times": "9", "rev-vdW-DF2": [0.3, 1.32, 0.7, 2.7, 4.2], "r²SCAN+rVV10": [0.25, 1.41, -0.3, 2.0, 3.6], "optB88-vdW": [0.33, 1.33, 0.5, 2.6, 4.1], "RPBE": [0.44, 1.38, 0.0, 2.2, 3.8], "bonds_at_the_saddle": "N–H 1.66 Å", "log10_prefactor": 14.3}, {"step": "NH2* → NH* + H*", "times": "9", "rev-vdW-DF2": [-0.21, 1.04, 3.8, 5.5, 6.6], "r²SCAN+rVV10": [-0.25, 1.05, 3.7, 5.4, 6.6], "optB88-vdW": [-0.19, 1.1, 3.2, 5.0, 6.2], "RPBE": [-0.15, 1.13, 2.9, 4.7, 6.0], "bonds_at_the_saddle": "N–H 1.36 Å", "log10_prefactor": 14.6}, {"step": "NH* → H* + N*", "times": "9", "rev-vdW-DF2": [0.21, 1.19, 2.1, 4.1, 5.5], "r²SCAN+rVV10": [0.14, 1.21, 2.0, 4.0, 5.4], "optB88-vdW": [0.23, 1.24, 1.6, 3.7, 5.1], "RPBE": [0.23, 1.2, 2.1, 4.1, 5.5], "bonds_at_the_saddle": "N–H 1.41 Å", "log10_prefactor": 14.6}, {"step": "C* + N* → CN*", "times": "9", "rev-vdW-DF2": [0.52, 2.03, -7.8, -4.0, -1.4], "r²SCAN+rVV10": [0.6, 2.18, -9.3, -5.3, -2.5], "optB88-vdW": [0.37, 2.03, -7.7, -4.0, -1.4], "RPBE": [0.28, 1.96, -7.0, -3.4, -0.8], "bonds_at_the_saddle": "C–N 1.79 Å", "log10_prefactor": 13.8}, {"step": "CN* + H* → HCN*", "times": "9", "rev-vdW-DF2": [-0.1, 0.95, 2.7, 4.4, 5.6], "r²SCAN+rVV10": [0.01, 1.07, 1.4, 3.3, 4.7], "optB88-vdW": [-0.05, 1.04, 1.8, 3.6, 4.9], "RPBE": [-0.02, 1.02, 2.0, 3.8, 5.1], "bonds_at_the_saddle": "C–H 1.32 Å", "log10_prefactor": 12.8}, {"step": "HCN* → HCN(g)", "times": "9", "rev-vdW-DF2": [1.42, 1.42, 2.4, 5.0, 6.7], "r²SCAN+rVV10": [1.67, 1.67, -0.2, 2.8, 4.9], "optB88-vdW": [1.27, 1.27, 3.9, 6.2, 7.8], "RPBE": [0.67, 0.67, 10.3, 11.5, 12.3], "log10_prefactor": 17.4}, {"step": "2 H* → H2*", "times": "9", "values": "as above"}, {"step": "H2* → H2(g)", "times": "9", "values": "as above"}]}]}, "competing_reactions": {"fastest_steps_of_each_reactant_and_ligand": {"Ir(acac)3*": [{"step": "Ir(acac)3* → Ir(CH3C(O)CC(CH3)O)(acac)2* + H*", "values": "as above"}, {"step": "Ir(acac)3* → Ir(acac)3(g)", "rev-vdW-DF2": [2.22, 2.22, -1.2, 3.0, 5.9], "r²SCAN+rVV10": [3.06, 3.06, -10.1, -4.4, -0.3], "optB88-vdW": [2.22, 2.22, -1.2, 3.0, 5.9], "RPBE": [-1.53, 0.0, 13.0, 13.1, 13.1], "log10_prefactor": 22.5}, {"step": "Ir(acac)3* + H* → Ir(acac)2* + Hacac*", "note": "Its top isn't a converged saddle, but is held where a learned potential's was.", "rev-vdW-DF2": [-0.9, -0.5, 2.1, 3.9], "r²SCAN+rVV10": [-1.02, -0.5, 2.0, 3.8], "optB88-vdW": [-0.87, 1.56, -1.8, 1.0, 2.9], "RPBE": [-0.32, 2.11, -7.6, -3.8, -1.2], "log10_prefactor": 14.7}], "NH3*": [{"step": "NH3* → NH3(g)", "rev-vdW-DF2": [1.3, 1.3, 2.8, 4.9, 6.5], "r²SCAN+rVV10": [1.48, 1.48, 0.9, 3.4, 5.2], "optB88-vdW": [1.28, 1.28, 3.1, 5.2, 6.7], "RPBE": [0.74, 0.74, 8.8, 9.9, 10.7], "log10_prefactor": 16.4}, {"step": "NH3* + O* → NH2* + OH*", "rev-vdW-DF2": [0.56, 1.03, 2.9, 4.5, 5.7], "r²SCAN+rVV10": [0.54, 1.13, 1.8, 3.6, 4.9], "optB88-vdW": [0.59, 1.02, 3.0, 4.6, 5.8], "RPBE": [0.64, 0.96, 3.6, 5.1, 6.2], "bonds_at_the_saddle": "N–H 1.41 Å, H–O 1.12 Å", "log10_prefactor": 13.6}, {"step": "NH3* + NH* → 2 NH2*", "rev-vdW-DF2": [0.52, 1.02, 2.5, 4.2, 5.4], "r²SCAN+rVV10": [0.5, 1.08, 2.0, 3.7, 5.0], "optB88-vdW": [0.53, 1.02, 2.5, 4.2, 5.4], "RPBE": [0.59, 1.04, 2.4, 4.1, 5.3], "bonds_at_the_saddle": "N–H 1.23 Å, H–N 1.35 Å", "log10_prefactor": 13.2}, {"step": "NH3* → NH2* + H*", "values": "as above"}], "acac*": [{"step": "acac* → CH3C(O)CC(CH3)O* + H*", "rev-vdW-DF2": [-0.39, 0.5, 9.4, 10.2, 10.7], "r²SCAN+rVV10": [-0.48, 0.52, 9.2, 10.0, 10.5], "optB88-vdW": [-0.36, 0.51, 9.2, 10.0, 10.6], "RPBE": [-0.46, 0.32, 11.2, 11.7, 12.0], "bonds_at_the_saddle": "C–H 1.48 Å", "log10_prefactor": 14.5}, {"step": "acac* → CH3C(CH)O* + CH3CO*", "rev-vdW-DF2": [-0.71, 0.39, 9.1, 9.8, 10.3], "r²SCAN+rVV10": [-0.8, 0.41, 9.0, 9.7, 10.2], "optB88-vdW": [-0.7, 0.37, 9.3, 10.0, 10.4], "RPBE": [-0.94, 0.36, 9.5, 10.1, 10.6], "bonds_at_the_saddle": "C–C 2.10 Å", "log10_prefactor": 13.2}, {"step": "acac* + NH3* → Hacac* + NH2*", "rev-vdW-DF2": [0.41, 1.02, 1.4, 3.2, 4.4], "r²SCAN+rVV10": [0.37, 1.02, 1.4, 3.2, 4.4], "optB88-vdW": [0.45, 1.04, 1.2, 3.0, 4.2], "RPBE": [0.58, 1.31, -1.7, 0.6, 2.2], "bonds_at_the_saddle": "N–H 2.09 Å, O–H 1.01 Å", "log10_prefactor": 12.1}]}, "the_precursor_alone": {"about": "One dose and purge of the precursor on the clean face at 400 °C, in rev-vdW-DF2's simulation.", "gases_given_off_less_taken_up_per_nm2": {"H2(g)": 4.9, "CO(g)": 2.9, "Ir(acac)3(g)": -0.48}, "left_on_each_nm2": {"C*": 4.0, "CH*": 0.16}, "one_of_its_routes": "Ir(acac)3(g) → Ir(s) + 6 CO(g) + 21/2 H2(g) + 9 C*", "steps": [{"step": "Ir(acac)3(g) → Ir(acac)3*", "values": "as above"}, {"step": "Ir(acac)3* → Ir(CH3C(O)CC(CH3)O)(acac)2* + H*", "values": "as above"}, {"step": "Ir(CH3C(O)CC(CH3)O)(acac)2* → Ir(acac)2* + CH3C(O)CC(CH3)O*", "values": "as above"}, {"step": "Ir(acac)2* → Ir(CH3C(O)CC(CH3)O)(acac)* + H*", "values": "as above"}, {"step": "Ir(CH3C(O)CC(CH3)O)(acac)* → Ir(acac)* + CH3C(O)CC(CH3)O*", "values": "as above"}, {"step": "Ir(acac)* → Ir(CH3C(O)CC(CH3)O)* + H*", "values": "as above"}, {"step": "Ir(CH3C(O)CC(CH3)O)* → Ir* + CH3C(O)CC(CH3)O*", "values": "as above"}, {"step": "CH3C(O)CC(CH3)O* → CH3C(C)O* + CH3CO*", "times": "3", "values": "as above"}, {"step": "CH3C(C)O* → CH3CO* + C*", "times": "3", "values": "as above"}, {"step": "CH3CO* → CH2CO* + H*", "times": "6", "values": "as above"}, {"step": "CH2CO* → CHCO* + H*", "times": "6", "values": "as above"}, {"step": "CHCO* → CO* + CH*", "times": "6", "values": "as above"}, {"step": "CO* → CO(g)", "times": "6", "values": "as above"}, {"step": "CH* → C* + H*", "times": "6", "values": "as above"}, {"step": "2 H* → H2*", "times": "21/2", "values": "as above"}, {"step": "H2* → H2(g)", "times": "21/2", "values": "as above"}, {"step": "Ir* → Ir(s)", "values": "as above"}]}, "by_thermodynamics": {"about": "Each reactant's most favourable overall reaction by itself or with the film, whatever its rate, among the calculated solids and this network's gases, by rev-vdW-DF2's free energy at 300 °C.", "Ir(acac)3": {"reaction": "Ir(acac)3(g) → Ir(s) + 27/4 C(s) + 3 CO2(g) + 21/4 CH4(g)", "electronic energy, and free energy at 200, 300 and 400 °C with each gas at 1 bar, in eV": {"rev-vdW-DF2": [-4.68, -9.81, -10.78, -11.72], "r²SCAN+rVV10": [-4.52, -9.65, -10.61, -11.55], "optB88-vdW": [-4.56, -9.69, -10.65, -11.59], "RPBE": [-5.51, -10.64, -11.61, -12.55]}, "agreement": "The functionals agree on the sign at 300 °C, where they differ by up to 1.00 eV, or 9% of its mean size."}, "NH3": {"reaction": "NH3(g) → 3/2 H2(g) + 1/2 N2(g)", "electronic energy, and free energy at 200, 300 and 400 °C with each gas at 1 bar, in eV": {"rev-vdW-DF2": [0.84, -0.01, -0.12, -0.24], "r²SCAN+rVV10": [0.99, 0.14, 0.03, -0.09], "optB88-vdW": [0.77, -0.08, -0.19, -0.31], "RPBE": [0.8, -0.05, -0.16, -0.28]}, "agreement": "The functionals disagree on the sign at 300 °C, where they differ by up to 0.22 eV, or 176% of its mean size."}}, "decomposition_in_the_gas": {"method": "Single points in Gaussian bases in our DFT code, on PBE0-D3(BJ) structures, for the single steps that a search with the learned potential OrbMol-v2 found likeliest. Saddles have transition-state theory's rates, and bonds that break without one a ceiling, from rejoining at every collision. The rates are for 10 Pa of the vapour in 100 Pa of N2, and are forward ones alone, so less is lost where the products rejoin. Surfaces, chains and routes of several steps aren't counted, and can be far faster. Against 5 measured rates of silanes' and aluminium alkyls' eliminations at high pressure, the rates were off by a mean factor of 18.1 in ωB97M-V, 19.8 in PBE0-D3(BJ) and 86.0 in r²SCAN-D4. As free-energy barriers, in ωB97M-V, 8 differences between them of over 0.2 eV (0.68 on average) were 29% off, and 100% had the right sign. So ωB97M-V missed our pass mark (tenfold, with differences under 50% off and 85% right in sign). No transition metal's rate was checked, nor the slowing at low pressure. These rates aren't in the simulation.", "Ir(acac)3": {"fastest_at_400_°C": "Ir(acac)3 → Ir(acac)2 + acac", "log10 of a ceiling on the calculated channels' forward rate per second at 200, 300 and 400 °C": {"ωB97M-V": [-12.3, -6.2, -2.0], "PBE0-D3(BJ)": [-11.5, -5.6, -1.4], "r²SCAN-D4": [-12.6, -6.5, -2.2], "ωB97M(2)": [-14.3, -7.9, -3.4]}}, "NH3": {"fastest_at_400_°C": "NH3 → NH2 + H", "log10 of a ceiling on the calculated channels' forward rate per second at 200, 300 and 400 °C": {"ωB97M-V": [-38.2, -29.6, -23.6], "PBE0-D3(BJ)": [-36.8, -28.6, -22.7], "r²SCAN-D4": [-36.3, -28.1, -22.3], "ωB97M(2)": [-38.4, -29.8, -23.8], "CCSD(T)": [-37.9, -29.4, -23.5]}}}}, "simulated_growth": {"about": "Simulated every 25 °C. Growth is the metal's atoms a nm² in the last cycle, and counts from 0.15. It's unlimited, as in chemical vapour deposition, if it's over 30 or if a dose of the precursor by itself still deposits over a quarter as much after 200 to 1,900 s of it, on the shared steps, which lack any traps or routes that this cycle's add. That deposit may then still be changing, by tenfold or more. What one reactant deposits otherwise is named at about that share, and etching is a net loss of the metal. Such rates assume an endless supply of gas. Self-limited growth needn't be saturated, since the cycle may clear the residues that stop a reactant by itself. A window is where growth is self-limited, the metal's share of the deposit is within 9 at.% of the film's, the precursor doesn't go on depositing with its residues, and no foreign solid is named. One is named only if it's favoured at the end of every dose (in unlimited growth, of the precursor's), among the elements and the incomplete set of compounds, nearly all binary, that were calculated. The face also has to hold over one atom a nm² of each of its foreign elements, even if only in whole ligands, so a solid may be favoured within a window too. Of several, the one that gains most for each of its atoms is named, though another may be more stable. Where the cycles swing, and no solid passes that test in all of them, one that passes it in over half of them is named. All four functionals put every checked deposition from a halide, a carbonyl or RuO4 too far uphill, by about half of its enthalpy's mean size, so a lack of growth, or etching, may be false even where they agree.", "doubt": "The precursor's carbon has no sink in the model's main runs, so any that stays shuts the face, and limits the growth by assumption. A lack of deposition by the precursor alone, or a window's upper end, is therefore no sign that it's stable. In the other limit, if its carbon can also become graphite with no barrier, which may be too easy, the precursor alone first goes on depositing at 225 °C in rev-vdW-DF2. Only bare C atoms and chains become graphite, so any other fragments can jam the face, and delay that by over 100 K. At 275 °C in optB88-vdW the cycles don't settle, but swing, and their mean is given. Such swings need the model's uniform layer, and may not be real. Whether rev-vdW-DF2 has a window rests on which adsorbates are assumed to crowd each other.", "rev-vdW-DF2": {"outcomes": {"50 to 250 °C": "no growth of Ir, with solid C favoured", "275 to 300 °C": "self-limited growth, with solid C favoured", "325 to 650 °C": "self-limited growth"}, "°C": [100, 150, 200, 250, 300, 350, 400], "Ir in a cycle": [0, 0, 0, 0.088, 0.56, 0.65, 0.66], "Ir from the precursor alone, with no sink for its carbon": [0, 0, 0, 0, 0, 0, 0], "Ir from the precursor alone, if its residues can form solids, and its carbon graphite, with no barrier": [0, 0, 0.04, 0.46, 3.3, 21, 100], "C left in broken ligands by its first dose": [14, 13, 11, 7.3, 5.6, 4.8, 4.3], "at_250_°C_where_the_cycles_give_no_growth": {"left_on_each_nm2": {"N*": 5.5, "CH*": 4.4, "C*": 1.1, "CN*": 0.065}, "most_limiting_step": "C* + N* → CN*, in the dose and purge of NH3. Its barrier on the bare face is 2.03 eV. Made ten times faster both ways, it raises the growth a few cycles later from 0.088 to 0.23, the most of 25 tried that pile up no residue. Over the last 20 of 200 more cycles the mean growth is 0.23 with that haste, and 0.088 without."}}, "r²SCAN+rVV10": {"outcomes": {"50 to 275 °C": "no growth of Ir, with solid C favoured", "300 to 325 °C": "self-limited growth, with solid C favoured", "350 to 650 °C": "self-limited growth"}, "°C": [100, 150, 200, 250, 300, 350, 400], "Ir in a cycle": [0, 0, 0, 0.028, 0.41, 0.95, 0.87], "Ir from the precursor alone, with no sink for its carbon": [0, 0, 0, 0, 0, 0, 0], "Ir from the precursor alone, if its residues can form solids, and its carbon graphite, with no barrier": [0, 0, 0.011, 0.15, 1.3, 10, 66], "C left in broken ligands by its first dose": [14, 14, 11, 8.3, 7.1, 7.4, 6.6], "at_275_°C_where_the_cycles_give_no_growth": {"left_on_each_nm2": {"N*": 5.8, "CH*": 5.7, "C*": 0.79, "CO*": 0.11}, "most_limiting_step": "C* + N* → CN*, in the dose and purge of NH3. Its barrier on the bare face is 2.18 eV. Made ten times faster both ways, it raises the growth a few cycles later from 0.13 to 0.36, the most of 27 tried that pile up no residue. Over the last 20 of 200 more cycles the mean growth is 0.36 with that haste, and 0.13 without."}}, "optB88-vdW": {"outcomes": {"50 to 250 °C": "no growth of Ir, with solid C favoured", "275 to 300 °C": "self-limited growth, with solid C favoured", "325 to 650 °C": "self-limited growth"}, "°C": [100, 150, 200, 250, 300, 350, 400], "Ir in a cycle": [0, 0, 0, 0.055, 0.46, 0.61, 0.6], "Ir from the precursor alone, with no sink for its carbon": [0, 0, 0, 0, 0, 0, 0], "Ir from the precursor alone, if its residues can form solids, and its carbon graphite, with no barrier": [0, 0, 0.055, 0.58, 4.2, 26, 120], "where_the_layer_swings_from_cycle_to_cycle_so_that_the_last_ones'_mean_is_given": "275 °C", "C left in broken ligands by its first dose": [14, 13, 12, 9.1, 7.1, 5.4, 4.2], "at_250_°C_where_the_cycles_give_no_growth": {"left_on_each_nm2": {"N*": 5.5, "CH*": 4.4, "C*": 0.9, "CN*": 0.34}, "most_limiting_step": "C* + N* → CN*, in the dose and purge of NH3. Its barrier on the bare face is 2.03 eV. Made ten times faster both ways, it raises the growth a few cycles later from 0.055 to 0.15, the most of 27 tried that pile up no residue. Over the last 20 of 200 more cycles the mean growth is 0.15 with that haste, and 0.055 without."}}, "RPBE": {"outcomes": {"50 to 650 °C": "no growth of Ir"}, "°C": [100, 150, 200, 250, 300, 350, 400], "Ir in a cycle": [0, 0, 0, 0, 0, 0, 0], "Ir from the precursor alone, with no sink for its carbon": [0, 0, 0, 0, 0, 0, 0], "Ir from the precursor alone, if its residues can form solids, and its carbon graphite, with no barrier": [0, 0, 0, 0, 0, 0, 0], "C left in broken ligands by its first dose": [0, 0, 0, 0, 0, 0, 0], "at_400_°C_where_the_cycles_give_no_growth": {"left_on_each_nm2": {"N*": 3.9}}}, "rev-vdW-DF2, if every adsorbate crowds every other": {"50 to 250 °C": "no growth of Ir, with solid C favoured", "275 to 400 °C": "no growth of Ir", "425 to 650 °C": "self-limited growth"}}, "one_simulated_cycle": {"about": "Cycle 3 of rev-vdW-DF2's simulation at 375 °C, on each nm². Only the largest amounts are given.", "doses": [{"dose": "Ir(acac)3", "gases_given_off_less_taken_up": {"H2(g)": 5.7, "CO(g)": 3.8, "HCN(g)": 1.9, "Ir(acac)3(g)": -0.63}, "left_after_its_purge": {"C*": 3.7, "N*": 2.8, "CN*": 0.13}}, {"dose": "NH3", "gases_given_off_less_taken_up": {"H2(g)": 22, "NH3(g)": -16, "N2(g)": 5.2, "HCN(g)": 3.8}, "left_after_its_purge": {"N*": 4.8}}]}, "simulated_window_up_to_400_°C": {"rev-vdW-DF2": "325 to 400 °C", "r²SCAN+rVV10": "350 to 400 °C", "optB88-vdW": "325 to 400 °C", "RPBE": "none", "agreement": "The functionals disagree on whether there is one.", "rev-vdW-DF2, if every adsorbate crowds every other": "none", "what the precursor's own deposition leaves of each window if its carbon can also become graphite with no barrier": {"rev-vdW-DF2": "none", "r²SCAN+rVV10": "none", "optB88-vdW": "none"}, "caveat": "Within rev-vdW-DF2's window, a long dose of the precursor by itself favours solid C. It might go on decomposing on that solid, which the model can't show, so a real window may end far lower.", "solids_within_a_cycle": "At 375 °C rev-vdW-DF2 favours solid C after Ir(acac)3, by 0.80 eV an atom. The model keeps such atoms on top, for another dose to remove, so a real film may be less pure, or that solid.", "self-limited growth, without the window's other conditions": {"rev-vdW-DF2": "275 to 400 °C", "r²SCAN+rVV10": "300 to 400 °C", "optB88-vdW": "275 to 400 °C", "RPBE": "none"}}}